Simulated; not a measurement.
{"title": "The residual resistivity of TaN (rock salt) with vacancies on sites of N, 2.9 for each 100 of all its sites, which is 6% of its N sites", "composition, at.%": {"Ta": 51.5, "N": 48.5}, "the perfect crystal": "TaN (rock salt), Fm-3m (225)", "series": ["The residual resistivity of TaN (rock salt) with vacancies on sites of N", "The residual resistivity of TaN (rock salt) with defects, about 3 for each 100 of all the crystal's sites", "The residual resistivity of nitrides with vacancies on sites of N, about 3 for each 100 of all the crystal's sites"], "method": "The Kubo–Greenwood formula, summed by our own script on the levels and velocities of plane-wave PAW DFT in VASP 6.6.1, in r²SCAN, PBEsol and LDA, all on structures that PBEsol relaxed at 520 eV on 2×2×2 k-points. Each method has one self-consistent run on each cell, on 8 other inequivalent k-points, at 400 eV, with a Gaussian smearing of 0.1 eV and the PBE PAW datasets N and Ta. The runs have no spin, and no moments were tried. A periodic cell conducts perfectly by itself, so each one's conductivity, as a mean over directions, was summed with an added scattering rate η of 0.1 to 0.5 eV (a Lorentzian's half width), and fitted to 1/(ρ + aη) + cη. The result is the cells' mean ρ, and the extrapolation is our own. The atoms are at rest, so it leaves out phonons, as well as grain boundaries, surfaces, spin–orbit coupling and localisation beyond the cell.", "structures found by": "Three supercells of different shapes each had 104 Ta and 104 N sites. In each, 6 random N atoms were taken out. Each cell was shaken and relaxed on the learned potential PET-MAD, and PBEsol then relaxed its atoms and its cell. The disorder is frozen in, and wasn't annealed. We didn't calculate whether the crystal would hold so much, or would hold it in this form, so a real film may instead have other defects, clusters or a second phase.", "our tests": "We compared about 680 of our results with about 3 defects for each 100 sites, in PBEsol, with the dilute limit by another method and program, which they needn't match exactly. In hosts with ample carriers, about 530 defects with no spin gave a median of 0.99 times that limit, with four fifths between 0.78 and 1.22 times, and all between 0.3 and 2.5. Another 70 weak scatterers, whose limit is under 5 µΩ·cm, gave 0.8 to 2.3 times, and 34 that were run with spin 0.2 to 1.9. In semimetals and other hosts with few carriers, 46 gave 0.1 to 3.3 times. That leaves out the cases that we call unresolved and ten whose guests lay in another place, and no larger amount was compared. The functionals share these errors, so their spread is no bound on them.", "lab check": "This method narrowly passed its lab check on crystals. r²SCAN (or PBEsol, for three with moments) was off by a factor of 1.32 on average, where our limit for passing is 1.35, against the measured residual resistivities of 21 crystals with 2 to 26% of vacancies or solutes. It gave 0.6 to 1.3 times the measured value, but 3.5 times for one nitride whose perfect crystal is unstable. It put in the right order all ten pairs that differ only in amount, and whose measured values differ by over 20%. None had interstitials or exchanged atoms, and none was of NiAl, TiN, Ru, Mo, Rh or Ir.", "doubts": ["Some of these results are doubtful; see the notes after them."], "the methods' range, as % of their mean": 14, "each element's rough share of the states at the Fermi level within the atoms' spheres, in r²SCAN, %": {"Ta": 88, "N": 12}, "the first cell": {"vectors, Å": [[10.878, 6.61, 0.007], [-6.525, 8.805, -6.496], [-4.359, 6.635, 10.878]], "atoms, Å": [["N", -2.15, 4.48, 0.08], ["N", -4.37, 11.04, -4.36], ["N", -2.1, 13.02, -4.38], ["N", 6.5, 6.74, 2.25], ["N", 8.69, 8.77, 2.15], ["N", 0.06, 4.44, 2.12], ["N", 2.11, 11.21, -2.21], ["N", 4.31, 13.16, -2.09], ["N", -0.01, 6.72, 0.08], ["N", 2.14, 8.7, 0.02], ["N", 4.39, 11.2, 0.09], ["N", -4.33, 6.55, 0.06], ["N", 2.14, 6.71, 2.17], ["N", 4.41, 8.62, 2.13], ["N", 6.51, 11.17, 2.18], ["N", -2.22, 6.59, 2.07], ["N", -4.34, 13.12, -2.14], ["N", 4.28, 6.73, 4.36], ["N", 6.52, 8.83, 4.34], ["N", -2.18, 11.07, -2.16], ["N", -0.02, 13.15, -2.17], ["N", 2.23, 15.61, -2.13], ["N", -6.5, 11.02, -2.13], ["N", -2.19, 8.76, 0.09], ["N", 0.11, 11.21, 0.09], ["N", 2.21, 13.22, 0.03], ["N", 4.26, 15.55, 0.04], ["N", -4.25, 11.01, 0.03], ["N", 0.04, 8.81, 2.16], ["N", 2.1, 11.07, 2.16], ["N", 4.33, 13.05, 2.19], ["N", -4.33, 8.98, 2.13], ["N", 2.15, 8.86, 4.39], ["N", 4.42, 11.07, 4.42], ["N", -4.44, 6.56, 4.38], ["N", -4.23, 15.34, -0.02], ["N", 4.33, 8.9, 6.49], ["N", 6.49, 11.01, 6.56], ["N", -2.09, 6.56, 6.59], ["N", -2.17, 13.19, 0.0], ["N", 2.19, 17.66, 0.07], ["N", -6.56, 13.24, 0.07], ["N", -2.3, 10.9, 2.14], ["N", -0.01, 13.23, 2.19], ["N", 2.2, 15.49, 2.21], ["N", -6.55, 10.87, 2.15], ["N", -2.16, 8.89, 4.43], ["N", 0.0, 10.92, 4.37], ["N", 4.35, 15.47, 4.39], ["N", -4.35, 10.88, 4.41], ["N", -0.05, 8.86, 6.55], ["N", 2.1, 10.92, 6.53], ["N", 4.4, 13.32, 6.57], ["N", -4.45, 8.89, 6.54], ["N", -6.56, 15.3, 2.12], ["N", 2.2, 9.0, 8.78], ["N", 4.47, 10.94, 8.69], ["N", 6.45, 13.11, 8.64], ["N", -4.36, 13.4, 2.18], ["N", -2.2, 15.32, 2.23], ["N", 0.01, 17.61, 2.23], ["N", -8.63, 13.34, 2.05], ["N", -2.13, 13.34, 4.43], ["N", -0.01, 15.4, 4.28], ["N", 2.18, 17.48, 4.44], ["N", -6.55, 13.3, 4.5], ["N", -2.14, 10.86, 6.48], ["N", -0.04, 13.35, 6.59], ["N", 2.05, 15.38, 6.57], ["N", -6.43, 11.06, 6.49], ["N", -2.08, 8.96, 8.67], ["N", 0.07, 10.9, 8.67], ["N", 2.1, 13.37, 8.68], ["N", 4.46, 15.39, 8.71], ["N", -4.35, 10.9, 8.7], ["N", -6.58, 17.75, 4.41], ["N", 6.47, 4.25, -0.03], ["N", 8.74, 6.77, 0.08], ["N", -0.06, 2.26, 0.03], ["N", -4.31, 15.27, 4.27], ["N", -2.22, 17.79, 4.36], ["N", -0.07, 19.85, 4.47], ["N", -8.64, 15.28, 4.5], ["N", -4.39, 13.32, 6.51], ["N", -2.22, 15.28, 6.58], ["N", 4.42, 11.15, -4.24], ["N", -4.4, 6.56, -4.37], ["N", 2.11, 6.78, -2.12], ["N", 4.4, 8.72, -2.18], ["N", 6.4, 11.1, -2.13], ["N", 2.16, 4.23, -0.02], ["N", 4.34, 6.76, 0.06], ["N", 6.45, 8.67, 0.0], ["N", -2.15, 8.69, -4.36], ["N", 0.02, 11.11, -4.24], ["N", 2.18, 13.08, -4.4], ["N", 4.35, 15.52, -4.36], ["N", 0.01, 8.73, -2.24], ["Ta", 6.61, 8.91, -2.15], ["Ta", -4.29, 6.64, 10.81], ["Ta", 2.13, 2.04, -0.06], ["Ta", 4.3, 4.52, -0.05], ["Ta", 6.53, 6.49, 0.04], ["Ta", 8.59, 8.94, -0.04], ["Ta", 0.01, 8.9, -4.45], ["Ta", 2.23, 10.89, -4.36], ["Ta", 4.3, 13.35, -4.23], ["Ta", -2.22, 4.45, -2.17], ["Ta", -0.1, 6.55, -2.16], ["Ta", 2.19, 8.96, -2.14], ["Ta", 4.24, 10.93, -2.07], ["Ta", 0.02, 4.52, -0.08], ["Ta", 2.16, 6.47, 0.02], ["Ta", 4.31, 8.96, -0.01], ["Ta", 6.55, 10.92, 0.02], ["Ta", -0.03, 2.26, 2.23], ["Ta", 2.27, 4.51, 2.17], ["Ta", 4.33, 6.44, 2.21], ["Ta", 6.54, 8.95, 2.15], ["Ta", -4.32, 8.78, -4.17], ["Ta", -2.18, 10.85, -4.32], ["Ta", 0.05, 13.32, -4.36], ["Ta", 2.15, 15.3, -4.26], ["Ta", -4.36, 6.67, -2.14], ["Ta", -2.21, 8.77, -2.13], ["Ta", -0.01, 10.92, -2.04], ["Ta", 2.11, 13.4, -2.23], ["Ta", 4.49, 15.4, -2.14], ["Ta", -2.18, 6.61, -0.19], ["Ta", -0.02, 8.96, -0.04], ["Ta", 2.23, 10.96, -0.04], ["Ta", 4.4, 13.4, 0.04], ["Ta", -2.16, 4.42, 2.3], ["Ta", -0.06, 6.6, 2.33], ["Ta", 2.26, 8.9, 2.19], ["Ta", 4.31, 10.87, 2.25], ["Ta", -0.02, 4.45, 4.33], ["Ta", 2.03, 6.6, 4.33], ["Ta", 4.31, 8.9, 4.28], ["Ta", 6.68, 11.03, 4.34], ["Ta", -4.34, 10.81, -2.17], ["Ta", -2.16, 13.34, -2.23], ["Ta", 0.0, 15.44, -2.01], ["Ta", 8.73, 9.03, 4.35], ["Ta", -4.36, 8.83, -0.09], ["Ta", -2.04, 10.94, 0.0], ["Ta", 0.03, 13.44, 0.02], ["Ta", 2.01, 15.46, 0.01], ["Ta", -4.4, 6.76, 2.24], ["Ta", -2.17, 8.74, 2.28], ["Ta", -0.13, 11.03, 2.22], ["Ta", 2.17, 13.24, 2.31], ["Ta", 4.4, 15.28, 2.21], ["Ta", -2.16, 6.6, 4.35], ["Ta", 0.01, 8.63, 4.36], ["Ta", 2.18, 11.16, 4.36], ["Ta", 4.2, 13.23, 4.36], ["Ta", -2.19, 4.44, 6.32], ["Ta", 0.05, 6.59, 6.38], ["Ta", 2.15, 8.69, 6.62], ["Ta", 4.24, 11.13, 6.57], ["Ta", -6.47, 11.08, 0.02], ["Ta", -4.38, 13.21, 0.03], ["Ta", -2.01, 15.44, 0.03], ["Ta", -0.02, 17.49, 0.03], ["Ta", -4.42, 11.16, 2.21], ["Ta", -2.2, 13.11, 2.24], ["Ta", 0.0, 15.44, 2.03], ["Ta", 2.19, 17.75, 2.3], ["Ta", -4.33, 8.71, 4.33], ["Ta", -2.18, 11.13, 4.3], ["Ta", 0.12, 13.21, 4.39], ["Ta", 2.16, 15.23, 4.39], ["Ta", -4.27, 6.67, 6.5], ["Ta", -2.27, 8.68, 6.56], ["Ta", -0.03, 11.14, 6.51], ["Ta", 2.16, 13.18, 6.44], ["Ta", 4.21, 15.52, 6.57], ["Ta", -2.21, 6.71, 8.78], ["Ta", 0.07, 8.69, 8.75], ["Ta", 2.27, 11.16, 8.69], ["Ta", 4.26, 13.16, 8.78], ["Ta", -6.52, 13.11, 2.27], ["Ta", -4.39, 15.58, 2.13], ["Ta", -2.18, 17.53, 2.2], ["Ta", 0.15, 19.77, 2.3], ["Ta", -6.52, 11.11, 4.29], ["Ta", -4.35, 13.09, 4.33], ["Ta", -2.16, 15.55, 4.41], ["Ta", -0.03, 17.6, 4.46], ["Ta", -4.27, 11.13, 6.59], ["Ta", -2.21, 13.08, 6.62], ["Ta", -0.09, 15.58, 6.5], ["Ta", 2.27, 17.6, 6.6], ["Ta", -4.25, 8.68, 8.74], ["Ta", -2.12, 11.16, 8.67], ["Ta", -0.06, 13.12, 8.79], ["Ta", -8.75, 13.12, 4.29], ["Ta", -6.47, 15.51, 4.32], ["Ta", -4.4, 17.51, 4.46], ["Ta", -2.26, 19.99, 4.31], ["Ta", -6.58, 13.22, 6.76]]}, "notes_on_the_results": {"doubts": ["The perfect crystal should give zero, but gives 15 µΩ·cm in r²SCAN, 14 µΩ·cm in PBEsol and 13 µΩ·cm in LDA, as the fit can take low transitions between a crystal's own bands for scattering, and a distorted host may truly scatter. This value may be too high by about as much.", "Even with no defects, the shaken crystal's atoms ended 0.14 Å (rms) from the sites that another functional gave, so the host is unstable, or its structure depends on the functional. Its own distortion is in these values and in the perfect crystal's.", "In a test in PBEsol, a small cell of this perfect crystal distorted by itself, so part of the value may come from the host's own distortion. "]}, "run_times": ["relaxations with the learned potential PET-MAD, and not DFT, 4 runs (202 to 208 atoms): 57 to 127 s each on 4 vCPUs (AMD EPYC, Intel Xeon).", "PBEsol relaxation, in VASP, 6 runs (202 to 208 atoms): 1,986 to 4,514 s each on 32 vCPUs (AMD EPYC, Intel Xeon).", "r²SCAN single point with optical matrix elements, in VASP, 6 runs (202 to 208 atoms): 1,016 to 2,153 s each on 32 vCPUs (AMD EPYC).", "PBEsol single point with optical matrix elements, in VASP, 6 runs (202 to 208 atoms): 845 to 1,244 s each on 32 vCPUs (AMD EPYC, Intel Xeon).", "LDA single point with optical matrix elements, in VASP, 6 runs (202 to 208 atoms): 765 to 1,186 s each on 32 vCPUs (AMD EPYC, Intel Xeon)."]}